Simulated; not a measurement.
{"property": "core-level binding energies and their shifts (XPS)", "surface": "bare monoclinic HfO₂(-111)", "species": "What this step leaves on the surface.", "step": "Further dissociation, on bare monoclinic HfO₂(-111): first TiCl₄ dissociates at its bond to Cl; and in this step the fragment gives Cl to the face", "equation": "TiCl₃* → TiCl₂* + Cl*", "notation": "A star marks what is bound to the surface.", "molecules": ["TiCl₄, titanium tetrachloride"], "structure_from": "r²SCAN+rVV10 in our DFT code relaxed it, after a search with a learned potential. In that functional the step's energy is -0.11 eV, where a negative one is downhill. That doesn't show that the step occurs, and the product may have lower forms.", "series": ["Core levels after a step on several surfaces: first TiCl₄ dissociates at its bond to Cl; and in this step the fragment gives Cl to the face, changing the surface", "Core levels after a step on bare monoclinic HfO₂(-111): first MCl₄ dissociates at its bond to Cl; and in this step the fragment gives Cl to the face, changing the central atom M", "Core levels after a step on bare monoclinic HfO₂(-111): first TiL₄ dissociates at its bond to L; and in this step the fragment gives L to the face, changing the ligand L", "Core levels after a step on bare monoclinic HfO₂(-111): TiCl₄ loses one Cl after another, the first as it arrives from the gas, changing the number of ligands already lost"], "slab": "The slab was cut from the bulk crystal, with 3 trilayers, of which the lowest is held. Its back is bare and relaxed. Here its cell has 72 O, 36 Hf, Ti and 4 Cl in all, on 1.31 nm², which makes 0.76 of the added species per nm².", "definition": "A binding energy is the energy that takes one electron out of that atom's core shell, with the other electrons relaxed and the nuclei held, as in the main line of an X-ray photoelectron spectrum (XPS). It counts from the clean face's vacuum level, with the substrate's own lines held where they are on the clean face, as spectra are aligned in practice. A measured spectrum counts from the sample's Fermi level, and so lies several eV lower, so it's the distances between the lines here, the substrate's included, that compare with one. A shift is this line less the other, so that a positive one is a higher binding energy. Its initial-state part is the change in the depth of the shell's Kohn–Sham level without a hole, and its final-state part is the rest, which is negative where the hole is better screened. Satellites, multiplets and vibrations are left out.", "method": "Plane-wave PAW DFT in VASP 6.6.1, in r²SCAN, HSE06 and PBEsol, all on that one structure, with a cutoff of 450 eV, real-space projectors, Gaussian smearing of 0.05 eV, the Γ point, and the Coulomb kernel cut off across the vacuum. The PAW files are O, Hf_sv_GW, Ti_sv and Cl_GW. Each energy is the difference of two self-consistent total energies, with and without the hole (ΔSCF). The hole is spherical and has no spin, and the rest of the core is frozen. The runs have no spin. The electron leaves the slab. Our own classical correction turns the thin slab, with a hole in every cell, into a thick solid with one hole. It treats the hole as a charge in a layered dielectric (after Komsa and Pasquarello, Phys. Rev. Lett. 110, 095505, 2013), whose permittivity is the slab's own answer to a field in r²SCAN. With a hole the bands' fillings are held, with few or no empty bands, so VASP's warnings of too few bands and of their order are expected. The energy is minimised until a step gains under 3 meV, or for at most 16 steps (twice, if those still gain over 30), in PBEsol from the ground state's orbitals, and then in each other functional from the last one's. That aims at the state which grows out of the ground state, though where the hole pulls an empty level down, electrons can drift into it. Charges are Bader's, from critic2, and count the hole's own. They're only a rough guide to a shift, since a hole makes its atom's basin swell, and the border between two atoms of one element moves easily. So a species' gain of Bader electrons overstates what the hole draws from the slab, most of all where its atom is bonded to the surface. A bond here is a distance within about 0.4 Å of the sum of two covalent radii.", "scale": "The calculation gives only differences, so each functional is made to match one measured line of each element, which no shift depends on: Ti 2p3/2 at 453.8 eV from the Fermi level in titanium (as given by the X-Ray Data Booklet), with HSE06 made to match r²SCAN on TiCl4 gas instead; Cl 2p3/2 at 207.39 eV in HCl gas (as given by Beach, 1985); Hf 4f7/2 at 14.2 eV from the Fermi level in hafnium (as given by the X-Ray Data Booklet), with HSE06 made to match r²SCAN on HfCl4 gas instead; O 1s at 539.9 eV in H2O gas (as given by Ozaki et al., 2016). ", "known_errors": "Our lab check was on OH, water and small molecules on oxides, half of them on TiO₂. r²SCAN missed 14 measured shifts between two lines of one element in one sample by 0.30 eV on average, or 11% of their mean size (HSE06 by 0.31 eV and PBEsol by 0.29 eV), and by 1.1 at most, and had the right sign in 14 of the 14 of 0.2 eV or more. It missed 4 distances between lines of unlike elements by 0.34 eV on average, or 0.16% (HSE06 by 0.26 eV and PBEsol by 0.53 eV), and by 0.5 at most. That met our own marks. It had no case like this one, with such a species on this sort of substrate, so these values' errors may be larger. A transition metal's own line in a compound is less sure: r²SCAN missed 6 measured shifts of Ti, Cr, Fe and Co between gases by 0.45 eV on average, or 18% (HSE06 by 0.30 eV). The scale of Ti and Hf is set in a metallic crystal, and carries over to other materials less well. On such scales r²SCAN's binding energies of gases were off from measurements by -0.1 to +0.1 eV for Sn, -1.2 to -0.3 eV for Ti, -1.1 to -0.3 eV for Cr, +0.3 to +0.4 eV for Fe and +0.2 to +0.9 eV for Co (at most 0.3%), and no other element was tested. A distance between such a line and another element's has that error too, and shifts between like compounds should be surer. On the molecules by which we chose the PAW files, r²SCAN's shifts differed on average from those of all-electron PySCF, whose whole core relaxes, by 0.09 eV for Ti (3%; 3 molecules; 0.10 eV in the final-state part alone), 0.09 eV for Cl (3%; 7 molecules; 0.03 eV in the final-state part alone), 0.04 eV for Hf (2%; 3 molecules; 0.25 eV in the final-state part alone) and 0.03 eV for O (2%; 8 molecules; 0.05 eV in the final-state part alone). In tests on a few insulators and semiconductors, a line moved by 0.03 eV on average and 0.16 at most with the holes twice as far apart, at the same coverage (21 holes, in PBEsol); by 0.03 eV on average and 0.10 at most with a thicker slab (9 holes, in PBEsol); by 0.01 eV on average and 0.08 at most with a finer k-mesh (15 holes, in PBEsol); by 0.03 eV on average and 0.13 at most with a cutoff of 600 eV and exact projectors (9 holes, in r²SCAN). Between our thin slabs of one compound, the distance of the substrate's own lines from each other varies by up to about 0.4 eV (0.7 in SrTiO₃). No shift of a surface species from a free molecule was checked against measurements, and such a one also has the error of the face's vacuum level. The lines are for this coverage, and include the field of the species in the other cells. In three PBEsol tests outside metals, a quarter of the coverage moved a line by 0.14 to 0.37 eV, or 14 to 27% of the species' change to the vacuum level. A line also depends on its structure: bonds 0.02 Å shorter moved one molecule's Hf 4f by 0.22 eV.", "substrate": {"about": "Its own lines are of a hole on one atom near the clean slab's middle, which is only 4 Å under its outermost atoms, moved by their initial-state shifts to the mean of that element's atoms there.", "binding_energy_eV": {"Hf 4f7/2": {"r²SCAN": 21.57, "HSE06": 21.54, "PBEsol": 21.24}, "O 1s": {"r²SCAN": 535.48, "HSE06": 535.48, "PBEsol": 535.65}}, "standard_deviation_of_those_atoms'_levels_in_r²SCAN_eV": {"Hf": 0.1, "O": 0.33}, "electronic_permittivity_in_the_slab's_middle_in_r²SCAN": 4.5, "change_of_the_vacuum_level_from_the_clean_face's_in_r²SCAN_eV": 0.64}, "lines": [{"line": "Ti 2p3/2", "atom": "Ti1", "which_is": "Ti in Cl3Ti, bonded to 3 Cl, and to 2 O of the surface", "atoms_like_it_with_itself": 1, "bond_lengths_ang": {"Cl": [2.21, 2.29, 2.98], "surface O": [1.78, 1.8]}, "height_over_the_clean_face's_outermost_heavy_atom_ang": 1.2, "doubt": "Its energy was slow to settle, probably as electrons drifted into a level that the hole pulls down. So every functional's value may include some or all of that transfer, and a measured line may be split, or lie higher. ", "binding_energy_eV": {"r²SCAN": 463.07, "HSE06": 463.27, "PBEsol": 462.66}, "shifts": [{"from": "free TiCl4's Ti bonded to 4 Cl", "eV": {"r²SCAN": -1.88, "HSE06": -1.69, "PBEsol": -1.89}, "initial-state_part_in_r²SCAN_eV": -0.57, "final-state_part_in_r²SCAN_eV": -1.31}], "in_r²SCAN": {"bader_charge_without_and_with_the_hole_e": [2.12, 1.87], "species'_gain_of_bader_electrons_with_the_hole": 0.7, "correction_for_the_hole's_images_already_included_eV": 2.5}}, {"line": "Cl 2p3/2", "atom": "Cl2", "which_is": "Cl in Cl3Ti, bonded to Ti, and to 2 Hf of the surface", "atoms_like_it_with_itself": 1, "bond_lengths_ang": {"Ti": [2.98], "surface Hf": [2.69, 2.97]}, "height_over_the_clean_face's_outermost_heavy_atom_ang": 0.9, "binding_energy_eV": {"r²SCAN": 203.78, "HSE06": 203.8, "PBEsol": 203.81}, "shifts": [{"from": "free TiCl4's Cl bonded to Ti", "eV": {"r²SCAN": -2.24, "HSE06": -2.26, "PBEsol": -2.22}, "initial-state_part_in_r²SCAN_eV": -1.05, "final-state_part_in_r²SCAN_eV": -1.19}], "in_r²SCAN": {"bader_charge_without_and_with_the_hole_e": [-0.72, 0.0], "species'_gain_of_bader_electrons_with_the_hole": 0.2, "correction_for_the_hole's_images_already_included_eV": 2.46}}, {"line": "Cl 2p3/2", "atom": "Cl3", "which_is": "Cl, bonded to Hf of the surface", "atoms_like_it_with_itself": 1, "bond_lengths_ang": {"surface Hf": [2.5]}, "height_over_the_clean_face's_outermost_heavy_atom_ang": 0.9, "binding_energy_eV": {"r²SCAN": 203.35, "HSE06": 203.35, "PBEsol": 203.41}, "shifts": [{"from": "free TiCl4's Cl bonded to Ti", "eV": {"r²SCAN": -2.67, "HSE06": -2.71, "PBEsol": -2.62}, "initial-state_part_in_r²SCAN_eV": -1.61, "final-state_part_in_r²SCAN_eV": -1.06}], "in_r²SCAN": {"bader_charge_without_and_with_the_hole_e": [-0.69, 0.04], "species'_gain_of_bader_electrons_with_the_hole": 0.2, "correction_for_the_hole's_images_already_included_eV": 2.44}}, {"line": "Cl 2p3/2", "atom": "Cl4", "which_is": "Cl in Cl3Ti, bonded to Ti, and to Hf of the surface", "atoms_like_it_with_itself": 1, "bond_lengths_ang": {"Ti": [2.29], "surface Hf": [2.86]}, "height_over_the_clean_face's_outermost_heavy_atom_ang": 1.4, "binding_energy_eV": {"r²SCAN": 204.59, "HSE06": 204.66, "PBEsol": 204.57}, "shifts": [{"from": "free TiCl4's Cl bonded to Ti", "eV": {"r²SCAN": -1.43, "HSE06": -1.41, "PBEsol": -1.46}, "initial-state_part_in_r²SCAN_eV": -0.3, "final-state_part_in_r²SCAN_eV": -1.13}], "in_r²SCAN": {"bader_charge_without_and_with_the_hole_e": [-0.61, 0.06], "species'_gain_of_bader_electrons_with_the_hole": 0.24, "correction_for_the_hole's_images_already_included_eV": 2.54}}, {"line": "Cl 2p3/2", "atom": "Cl5", "which_is": "Cl in Cl3Ti, bonded to Ti", "atoms_like_it_with_itself": 1, "bond_lengths_ang": {"Ti": [2.21]}, "height_over_the_clean_face's_outermost_heavy_atom_ang": 3.4, "binding_energy_eV": {"r²SCAN": 203.99, "HSE06": 204.08, "PBEsol": 203.99}, "shifts": [{"from": "free TiCl4's Cl bonded to Ti", "eV": {"r²SCAN": -2.04, "HSE06": -1.98, "PBEsol": -2.04}, "initial-state_part_in_r²SCAN_eV": -0.97, "final-state_part_in_r²SCAN_eV": -1.07}], "in_r²SCAN": {"bader_charge_without_and_with_the_hole_e": [-0.56, 0.11], "species'_gain_of_bader_electrons_with_the_hole": 0.34, "correction_for_the_hole's_images_already_included_eV": 2.76}}, {"line": "Hf 4f7/2", "atom": "Hf6", "which_is": "surface Hf bonded to 6 O, and to Cl of the species", "atoms_like_it_with_itself": 3, "bond_lengths_ang": {"O": [2.01, 2.15, 2.16, 2.16, 2.16, 2.24], "species Cl": [2.69]}, "height_over_the_clean_face's_outermost_heavy_atom_ang": -1.3, "binding_energy_eV": {"r²SCAN": 21.85, "HSE06": 21.84, "PBEsol": 21.49}, "shifts": [{"from": "the substrate's own line", "eV": {"r²SCAN": 0.28, "HSE06": 0.3, "PBEsol": 0.25}, "initial-state_part_in_r²SCAN_eV": 0.25, "final-state_part_in_r²SCAN_eV": 0.03}], "in_r²SCAN": {"bader_charge_without_and_with_the_hole_e": [2.62, 2.74], "range_of_the_like_atoms'_initial-state_shifts_from_this_one_eV": [-0.17, 0.18], "correction_for_the_hole's_images_already_included_eV": 2.27}}, {"line": "O 1s", "atom": "O7", "which_is": "surface O bonded to 2 Hf, and to Ti of the species", "atoms_like_it_with_itself": 2, "bond_lengths_ang": {"Hf": [2.2, 2.34], "species Ti": [1.8]}, "height_over_the_clean_face's_outermost_heavy_atom_ang": 0.0, "binding_energy_eV": {"r²SCAN": 536.19, "HSE06": 536.23, "PBEsol": 536.27}, "shifts": [{"from": "the substrate's own line", "eV": {"r²SCAN": 0.7, "HSE06": 0.75, "PBEsol": 0.62}, "initial-state_part_in_r²SCAN_eV": 0.83, "final-state_part_in_r²SCAN_eV": -0.13}], "in_r²SCAN": {"bader_charge_without_and_with_the_hole_e": [-1.22, -0.77], "range_of_the_like_atoms'_initial-state_shifts_from_this_one_eV": [0.0, 0.09], "correction_for_the_hole's_images_already_included_eV": 2.44}}, {"line": "Hf 4f7/2", "atom": "Hf8", "which_is": "surface Hf bonded to 5 O, and to Cl of the species", "atoms_like_it_with_itself": 1, "bond_lengths_ang": {"O": [1.92, 1.97, 2.12, 2.16, 2.28], "species Cl": [2.97]}, "height_over_the_clean_face's_outermost_heavy_atom_ang": -0.8, "binding_energy_eV": {"r²SCAN": 21.6, "HSE06": 21.6, "PBEsol": 21.27}, "shifts": [{"from": "the substrate's own line", "eV": {"r²SCAN": 0.04, "HSE06": 0.06, "PBEsol": 0.03}, "initial-state_part_in_r²SCAN_eV": -0.13, "final-state_part_in_r²SCAN_eV": 0.17}], "in_r²SCAN": {"bader_charge_without_and_with_the_hole_e": [2.59, 2.73], "correction_for_the_hole's_images_already_included_eV": 2.29}}], "agreement_of_the_functionals": {"shifts_whose_sign_they_agree_on": 7, "shifts_whose_sign_they_disagree_on": 0, "other_shifts_within_0.1_eV_of_zero_in_one_or_more": 1, "their_mean_span": "0.08 eV, or 6% of the shifts' mean size"}, "clean_face's_top_atoms'_binding_energies_in_r²SCAN_eV": ["O bonded to 2 Hf, 0.0 Å deep: 534.35", "Hf bonded to 6 O, 1.4 Å deep: 21.67", "O bonded to 3 Hf, 0.5 Å deep: 535.17", "Hf bonded to 7 O, 1.4 Å deep: 21.33", "O bonded to 4 Hf, 2.2 Å deep: 535.37", "O bonded to 3 Hf, 1.0 Å deep: 535.04", "O bonded to 3 Hf, 2.5 Å deep: 535.28"], "structure": {"about": "In Å, with z along the outward normal. The atoms with lines are numbered, and the rest of the species and the slab's nearest atoms follow.", "cell_ang": [[11.87, 0.0, 0.0], [-4.945, 11.033, 0.0], [0.0, 0.0, 23.0]], "atoms": ["Ti1 0.00 0.00 0.00", "Cl2 0.29 -2.95 -0.31", "Cl3 -5.73 0.46 -0.31", "Cl4 0.11 2.28 0.16", "Cl5 -0.04 -0.57 2.14", "Hf6 -0.38 -4.28 -2.56", "O7 1.24 -0.39 -1.24", "Hf8 2.72 -3.05 -2.02", "O -1.41 -0.13 -1.07", "O 4.28 -3.79 -1.18", "O 3.58 -3.69 -3.67", "O -2.25 -4.81 -2.04", "O 1.61 -4.85 -1.96", "O -0.03 -6.32 -3.14", "O -0.80 -4.37 -4.67", "O -1.59 -2.49 -2.69", "O 3.73 -1.14 -2.10", "Hf 2.72 0.67 -2.48", "O 0.89 -2.59 -3.30", "Hf -0.36 -0.92 -2.86", "O 0.63 1.01 -3.22", "Hf -6.09 -0.66 -2.52", "Hf 0.22 3.00 -2.62", "O -4.00 -1.15 -1.93", "O 2.22 2.64 -1.94", "O 4.63 1.18 -2.80", "O -1.72 2.36 -2.30", "Hf 5.31 -4.62 -2.68", "O 0.85 -8.33 -1.72", "Hf -3.13 0.81 -2.13", "O -4.81 0.86 -3.35", "Hf -1.03 -8.22 -2.64"]}, "run_times": ["the ground state of a slab in VASP, in PBEsol and then r²SCAN and then HSE06, with its answer to a field (113 atoms): 2,101 s on 16 vCPUs (AMD EPYC).", "a core hole of a slab in VASP, in PBEsol and then r²SCAN and then HSE06, 8 runs (113 atoms): 1,765 to 3,212 s each on 16 vCPUs (AMD EPYC, Intel Xeon)."]}